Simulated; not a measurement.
{"formula": "Y3NiAl2", "space_group": "Pnma", "property": "electric field gradients and quadrupole couplings", "method": {"name": "r²SCAN", "program": "our DFT code", "known_error": "In our tests on 74 crystals, none a known magnet or with a U, 83 quadrupole couplings lay typically 10% from the measured ones, but small ones can be far off, and in four salts with nearly degenerate d orbitals Fe's Mössbauer splittings were mostly 1.6 to 3 times too large."}, "notes": ["The gradients are for atoms at rest. Vzz is the tensor's principal value of largest size. A coupling is the size of eQVzz/h, for the isotope's tabulated quadrupole moment Q (Stone, IAEA, INDC(NDS)-0833, 2021). A site's number counts its element's sites in the structure's order.", "The gradient at Ni is less sure than the known error says. In our repeats of gradients over 0.3 × 10²¹ V/m² that passed our other checks, our DFT code's and VASP's sizes differed by over a quarter at 17 of 48 sites of Ni and 12 of 44 of Ir, against 4% of all others.", "The gradients are those of the magnetic state, whose order, uneven filling of the orbitals or slight distortion can give a site a gradient or an asymmetry that the structure's symmetry forbids. Where it makes a site's atoms differ, the largest is given. An NQR line leaves out the hyperfine field of that order, which would split it."], "caution": "Some of these results are doubtful; see the notes after them.", "values": {"sites": {"Y1": {"Vzz_1e21_V_per_m2": -3.42, "asymmetry": 0.1}, "Y2": {"Vzz_1e21_V_per_m2": -4.26, "asymmetry": 0.24}, "Y3": {"Vzz_1e21_V_per_m2": 5.73, "asymmetry": 0.29}, "Ni": {"Vzz_1e21_V_per_m2": 6.72, "asymmetry": 0.57, "isotope": "61Ni", "quadrupole_coupling_size_MHz": 26.3, "highest_NQR_line_MHz": 13.9}, "Al1": {"Vzz_1e21_V_per_m2": -0.78, "asymmetry": 0.93, "Vzz_axis": "at 26° to its shortest bond (to Ni)", "isotope": "27Al", "quadrupole_coupling_size_MHz": 2.77, "highest_NQR_line_MHz": 0.742}, "Al2": {"Vzz_1e21_V_per_m2": 3.42, "asymmetry": 0.15, "Vzz_axis": "at 88° to its shortest bond (to Ni)", "isotope": "27Al", "quadrupole_coupling_size_MHz": 12.1, "highest_NQR_line_MHz": 3.62}}}, "structure": {"cell": {"a": 11.738, "b": 4.378, "c": 11.089}, "sites": [["Y", "4c", 0.0506, 0.25, 0.1277], ["Y", "4c", 0.2194, 0.25, 0.8113], ["Y", "4c", 0.3844, 0.25, 0.0673], ["Ni", "4c", 0.12, 0.25, 0.3798], ["Al", "4c", 0.2974, 0.25, 0.5112], ["Al", "4c", 0.4737, 0.25, 0.8114]], "relaxed_in": "r²SCAN", "starting_structure": "a calculated one from the Alexandria database"}, "ground_state": {"method": "r²SCAN", "program": "our DFT code", "energy_above_hull_meV_per_atom": 55, "magnetic_order": "ferromagnetic"}, "notes_on_the_results": {"notes": ["By Löwdin's projections, Al1's p orbital along the axis of Vzz holds 0.90 electrons, and the two across it 0.89 each on average; Al2's p orbital along the axis of Vzz holds 0.76 electrons, and the two across it 0.96 each on average. These counts move charge from anions to cations, so they compare only between sites with like neighbours, and to about 0.03 electron. In our tests an imbalance of under 0.2 electron followed the gradient poorly.", "At Y1, Y2, Y3 and Ni, a coarser mesh of k-points may change the gradient by up to a quarter, or by 0.04 × 10²¹ V/m² where it is small.", "Where the asymmetry is near 1, Vzz's sign and axis say little.", "The remaining notes are on the crystal's structure and ground state.", "DFT often gives a metal weak moments that the real one lacks, so this one's may not be real."]}, "run_times": {"this_property": ["Our DFT code, r²SCAN single point with electric field gradients, 2 runs (24 atoms, spin-polarised): 1.7 min (144 k-points) and 3.7 min (320 k-points) on 16 vCPUs (Intel Xeon).", "Our DFT code, r²SCAN single point (24 atoms, 144 k-points, spin-polarised): 2.9 min on 16 vCPUs (Intel Xeon).", "Together these used 2.2 vCPU-hours."]}}